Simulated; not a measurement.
{"formula": "In3AlN4", "space_group": "Cm", "property": "point defect", "of": {"defect": "Ho on In's site", "site": ["In", "2a", 0.2424, 0, 0.9055]}, "method": {"name": "r²SCAN supercell at one k-point, searched from several starting structures in PBEsol, corrected for its size, and set against HSE06's band edges, with the 4f electrons of Ho held in the core, as many as Ho³⁺ has", "program": "VASP 6.6.1, with our DFT code for the band edges and the permittivity, and pydefect 0.10.1 for the correction", "known_error": "This sort of defect wasn't checked systematically, but donors' levels deeper than 0.1 eV were 0.4 eV from measured ones on average, and anion vacancies' 0.6 eV; any level at which the 4f shell of Ho gains or loses an electron is missing, and so is any charge that needs one; formation energies were 0.5 eV off for Schottky and Frenkel pairs, nearly all in halides, and a like calculation of neutral oxygen vacancies was 0.8 eV off."}, "notes": ["The 4f electrons of Ho are held in the core, so any band edge, level or trapping that they would bring is left out.", "An electron that might trap itself beside it wasn't sought. Only the nearest neighbours are listed, so longer bonds may be left out."], "caution": "Some of these results are doubtful; see the notes after them.", "values": {"host_band_gap_eV": 1.41, "stable_charges": [0], "transition_levels": [], "formation_energy_with_fermi_level_at_valence_band_top_eV": {"0": 0.7}, "formation_energy_with_fermi_level_in_mid_gap_eV": 0.7, "growth_for_these_energies": {"chemical_potentials_from_elements_at_0_K_eV": {"Ho": -3.88, "In": 0.0}, "in_equilibrium_with": ["the phases into which the crystal would decompose, in its place", "elemental In", "solid AlN from the Materials Project", "solid HoN from the Materials Project"]}}, "structure": {"cell": {"a": 12.596, "b": 3.421, "c": 5.952, "beta": 117.86}, "sites": [["In", "2a", 0, 0, 0], ["In", "2a", 0.2424, 0, 0.9055], ["In", "2a", 0.4867, 0, 0.4897], ["Al", "2a", 0.7442, 0, 0.4169], ["N", "2a", 0.1964, 0, 0.2227], ["N", "2a", 0.4326, 0, 0.0973], ["N", "2a", 0.6818, 0, 0.6555], ["N", "2a", 0.9157, 0, 0.5901]], "relaxed_in": "r²SCAN", "starting_structure": "an ordered model of a disordered alloy, made by putting other elements into a structure from the Materials Project or the Crystallography Open Database and relaxing it with the learned potential PET-OMat"}, "ground_state": {"method": "r²SCAN", "program": "our DFT code", "energy_above_hull_meV_per_atom": 69, "magnetic_order": "none"}, "notes_on_the_results": {"notes": ["Charges from +2 to −2 were calculated, in a supercell of 72 atoms whose images lie 10.3 Å apart. There, at one mean-value k-point, away from Γ, VASP relaxed 17 defect structures with PBEsol, and then, with r²SCAN, the best at each charge that the defect held. A relaxation stops, often at its first step in the second functional, once it is predicted to gain under 4 meV more in the first or 8 meV in the second, and that gain is counted. One that runs out of steps may have up to 50 meV left. The size correction (after Kumagai and Oba) uses a static permittivity of 11.2 to 12.2 by axis. Of three sites it is on the one that is lowest at a charge of 0, by 0.01 and 0.04 eV in PBEsol. Its other charges were started only there, and on another site its levels may differ.", "Aligned by the mean electrostatic potential, HSE06's valence-band top lies 0.52 eV below r²SCAN's, and its conduction-band bottom 0.14 eV above r²SCAN's, whose gap is 0.75 eV with the supercell's settings. Unless it is said below, a deep level stays put while those edges move, so its depth changes by that edge's shift.", "The defect is neutral at every Fermi level, with no level in the gap.", "At a charge of 0, it has 4 N at 2.17 to 2.29 Å, where In had 4 N at 2.12 to 2.22 Å.", "By these energies the crystal can't form from N₂ at 1000 K and 1 bar (−1.03 eV for N), so, of the growths that its competing phases allow, the one that needs the least of that gas is taken, whether or not it is the best. These energies put the crystal 69 meV per atom above its competing phases of other formulas, so it is taken as level with them, which narrows the chemical potentials' range or fixes them.", "With the Fermi level at the valence-band top, the formation energy is 3.53 eV at a charge of +2. By these runs that charge is never stable, and in a larger cell the defect may not keep it.", "No growth is in equilibrium with so unstable a crystal. Its own atoms' chemical potentials are on average 0.07 eV higher than those that are used, and one element's may be several times that, which would shift the formation energies, but not the levels.", "The remaining notes are on the crystal's structure and ground state.", "At its size, the gap in r²SCAN is typically 20 to 40% too narrow, by our tests, and can be under half the real one."]}, "run_times": {"this_property": ["Our DFT code, r²SCAN single point (8 atoms, 80 k-points): 5 s on 4 vCPUs (AMD EPYC).", "Our DFT code, HSE06 single point (8 atoms, 135 k-points): 39 s on 16 vCPUs (AMD EPYC).", "Our DFT code, r²SCAN single point with band energies (8 atoms, 225 k-points, bands at 4 k-points): 9 s on 4 vCPUs (AMD EPYC).", "Our DFT code, r²SCAN DFPT Γ-point phonons, permittivity and Born charges with their ground state (8 atoms, 384 k-points, 384-point k-mesh for the density and further k-points of its own for the field's response): 61 s on 16 vCPUs (AMD EPYC).", "pydefect, finite-size charge corrections, 18 runs: 2 to 3 s each on 4 vCPUs, summing to 39 s.", "Its runs, timed or not, include those on the perfect crystal, and any on an element, but not those behind its hull of competing phases."]}}